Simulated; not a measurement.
{"formula": "C10H8Br2CdN2", "space_group": "C2/c", "property": "orbital make-up of the electronic states", "method": {"name": "r²SCAN+rVV10, with Löwdin's projections of the states", "program": "our DFT code", "known_error": "In our tests on 61 crystals, our DFT code and VASP agreed within 0.05 eV on a centre and 1 point on a share nine times in ten, but another choice of orbitals often changes a share by 10 to 60% of itself, and typically moves a centre by 0.1 eV, or by 0.3 for an early metal's d and 0.7 for a metal's p."}, "notes": ["Our DFT code projects the states on free atoms' orbitals, made orthogonal by Löwdin's method, and our own script averages over energy, so counts and shares are approximate.", "A shell's centre is the mean energy of the middle 80% of its filled states, over all its element's atoms, and its marks are the means around their 10% and 90% points. Its count includes its share of the bonds, so a formally empty shell has one too.", "In our tests against measurement (in arXiv:1505.05245 and arXiv:2007.11150), r²SCAN put the d states of Zn and Cd 1.6 to 3.2 eV too high.", "Energies are from the valence-band top, and states are counted down to −12 eV, or −17 for Cd 4d. A shell may have gaps between its marks, so its centre is a mean and needn't be a level. Weight in a distant band can pull a mark far out, and the centre too.", "The shares of the highest filled and the lowest empty state are means over any states that are degenerate with them. Those within 0.3 eV can differ, since a flatter band nearby can outweigh that state.", "The rest of the states lies in shells that aren't named, such as most elements' outer s, or in no orbital, as between the atoms. Most metals' empty p shells aren't projected on, so their neighbours' counts and shares take in part of that weight.", "These states are calculated without spin–orbit coupling, which would split Br 4p.", "The remaining notes are on the crystal's structure and ground state.", "The gap in r²SCAN+rVV10 is typically 20 to 30% too narrow, by our tests."], "caution": "Some of these results are doubtful; see the notes after them.", "values": {"filled_shells": {"N 2p": {"electrons_per_atom": 3.6, "centre_eV": -4.14, "lower_mark_eV": -9.6, "upper_mark_eV": -0.9}, "H 1s": {"electrons_per_atom": 0.7, "centre_eV": -5.75, "lower_mark_eV": -10.0, "upper_mark_eV": -3.0}, "Cd 4d": {"electrons_per_atom": 10.0, "centre_eV": -6.49, "lower_mark_eV": -6.8, "upper_mark_eV": -5.8}, "C 2p": {"electrons_per_atom": 2.8, "centre_eV": -4.88, "lower_mark_eV": -9.8, "upper_mark_eV": -1.2}, "Br 4p": {"electrons_per_atom": 5.7, "centre_eV": -0.84, "lower_mark_eV": -2.4, "upper_mark_eV": -0.1}}, "shares_within_0.3_eV_of_the_valence_band_top_percent": {"Br 4p": 70, "C 2p": 17, "N 2p": 7, "Cd 4d": 3, "H 1s": 1, "the rest": 2}, "shares_within_0.3_eV_of_the_conduction_band_bottom_percent": {"C 2p": 71, "N 2p": 24, "the rest": 4}, "shares_of_the_highest_filled_state_percent": {"Br 4p": 87, "N 2p": 5, "Cd 4d": 3, "C 2p": 3, "the rest": 2}, "shares_of_the_lowest_empty_state_percent": {"C 2p": 68, "N 2p": 28, "the rest": 4}}, "structure": {"cell": {"a": 16.787, "b": 9.587, "c": 7.203, "beta": 106.9}, "sites": [["N", "8f", 0.0736, 0.2098, 0.3925], ["H", "8f", 0.0601, 0.138, 0.828], ["H", "8f", 0.1703, 0.3192, 0.5739], ["H", "8f", 0.1997, 0.126, 0.0594], ["H", "8f", 0.2584, 0.1068, 0.6884], ["Cd", "4e", 0, 0.4099, 0.25], ["C", "8f", 0.0416, 0.0856, 0.3224], ["C", "8f", 0.0857, 0.0375, 0.8831], ["C", "8f", 0.149, 0.2157, 0.5211], ["C", "8f", 0.1645, 0.0309, 0.0137], ["C", "8f", 0.1973, 0.098, 0.5843], ["Br", "8f", 0.1019, 0.4068, 0.9912]], "relaxed_in": "r²SCAN+rVV10", "starting_structure": "a measured one from the Crystallography Open Database"}, "ground_state": {"method": "r²SCAN+rVV10", "program": "our DFT code", "energy_above_hull_meV_per_atom": 190, "magnetic_order": "none"}, "notes_on_the_results": {"notes": ["What a shell has below the lowest energy that is counted, as in the 2s bands of N, O and F, is left out, so its count can be short. That limit may run through a band here, so the marks and centres of H 1s may depend on it."]}, "run_times": {"this_property": ["Our DFT code, r²SCAN+rVV10 single point with density of states (46 atoms, 36 k-points, 392-point k-mesh for the density of states): 87 s on 16 vCPUs (AMD EPYC)."]}}